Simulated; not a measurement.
{"formula": "Sr2ScTaO6", "space_group": "Fm-3m", "property": "elastic stiffness", "method": {"name": "r²SCAN, from the stresses under strains of about 1% with the atoms relaxed, at 0 K", "program": "dft", "known_error": "In our tests of r²SCAN on semiconductors and insulators without moments, the bulk modulus was typically 6% from the measured one (167 crystals), and the shear modulus 4%, mostly too high (57)."}, "notes": ["The constants are the independent ones, in Voigt's notation.", "The first three moduli are a polycrystal's, as Hill's means of Reuss's and Voigt's bounds, and they give the sound speeds and the Debye temperature. The hydrostatic bulk modulus is a single crystal's, in the limit of zero pressure. The minimum conductivity is Cahill's estimate of what vibrations alone would carry in the same solid fully disordered, at high temperature, and isn't the crystal's.", "An elastically stable crystal can still have unstable vibrations.", "The values leave out spin–orbit coupling.", "The remaining notes are on the crystal's structure and ground state.", "In a wide-gap oxide of Ti, V, Nb, Ta, Mo or W, the gap in r²SCAN is typically 0 to 15% below the measured edge of absorption, by our tests."], "caution": "The crystal's structure or ground state is in some doubt; see the notes after the results.", "structure": {"cell": {"a": 8.093}, "sites": [["Sr", "8c", 0.25, 0.25, 0.25], ["Sc", "4a", 0, 0, 0], ["Ta", "4b", 0.5, 0.5, 0.5], ["O", "24e", 0.2558, 0, 0]], "relaxed_in": "r²SCAN", "starting_structure": "a guess, made by putting other elements into a known structure and scaling its cell"}, "values": {"bulk_modulus_GPa": 169, "shear_modulus_GPa": 104, "young_modulus_GPa": 259, "poisson_ratio": 0.24, "elastically_stable": true, "elastic_constants_GPa": {"C11": 338, "C12": 84.5, "C44": 91.3}, "density_g_per_cm3": 6.23, "hydrostatic_bulk_modulus_GPa": 169, "bulk_modulus_bounds_GPa": [169, 169], "shear_modulus_bounds_GPa": [103, 106], "universal_anisotropy_index": 0.14, "bulk_over_shear_modulus": 1.62, "young_moduli_along_x_y_z_GPa": [305, 305, 305], "linear_compressibilities_along_x_y_z_per_TPa": [1.97, 1.97, 1.97], "longitudinal_sound_speed_km_per_s": 7.03, "transverse_sound_speed_km_per_s": 4.09, "mean_sound_speed_km_per_s": 4.54, "debye_temperature_K": 571, "minimum_lattice_thermal_conductivity_W_per_m_K": 1.5}, "ground_state": {"method": "r²SCAN", "program": "dft", "energy_above_hull_meV_per_atom": 20, "magnetic_order": "none"}, "notes_on_the_results": {"notes": ["The remaining notes are on the crystal's structure and ground state.", "The crystal lies 20 meV per atom above another structure of this formula, one from the Materials Project in space group P2_1/c."]}, "run_times": {"this_property": ["r²SCAN relaxation in a fixed cell for the elastic constants, 2 runs (10 atoms, 5×5×5 k-mesh): 21 s (3 steps) and 25 s (4 steps) on 4 vCPUs (Intel Xeon)."]}}